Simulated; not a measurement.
{"formula": "C10H16CdN6NiO2", "space_group": "C2/c", "property": "band gap under pressure", "method": {"name": "r²SCAN+rVV10, from cells of slightly less and more volume with the shape and atoms relaxed, at 0 K", "program": "dft", "known_error": "In our tests of r²SCAN on nine mostly stiff crystals without moments, the gap's dE/d ln V was on average 1.0 eV from the measured one and its dE/dP 7 meV per GPa, though a soft crystal's error per GPa can be many times that."}, "notes": ["The remaining notes are on the crystal's structure and ground state.", "The gap in r²SCAN+rVV10 is typically 20 to 30% too narrow, by our tests."], "values": {"gap_slope_with_pressure_meV_per_GPa": null, "gap_slope_with_log_volume_eV": null, "least_direct_gap_slope_with_log_volume_eV": 1.14, "hydrostatic_bulk_modulus_GPa": 15.4}, "structure": {"cell": {"a": 10.858, "b": 10.297, "c": 13.978, "beta": 109.09}, "sites": [["Cd", "4e", 0, 0.1149, 0.25], ["Ni", "4c", 0.25, 0.25, 0], ["C", "8f", 0.0171, 0.4704, 0.5522], ["C", "8f", 0.1373, 0.299, 0.6511], ["C", "8f", 0.1611, 0.1805, 0.0788], ["C", "8f", 0.1791, 0.1282, 0.9024], ["C", "8f", 0.233, 0.1944, 0.6482], ["O", "8f", 0.0969, 0.3619, 0.5549], ["N", "8f", 0.1073, 0.1363, 0.1305], ["N", "8f", 0.1343, 0.0519, 0.8394], ["N", "8f", 0.1528, 0.2464, 0.3698], ["H", "8f", 0.073, 0.4409, 0.9332], ["H", "8f", 0.0688, 0.458, 0.1099], ["H", "8f", 0.0532, 0.256, 0.6663], ["H", "8f", 0.1054, 0.3122, 0.3993], ["H", "8f", 0.186, 0.1789, 0.4256], ["H", "8f", 0.1833, 0.3705, 0.7103], ["H", "8f", 0.1843, 0.1238, 0.5891], ["H", "8f", 0.2365, 0.357, 0.2796]], "relaxed_in": "r²SCAN+rVV10", "starting_structure": "a measured one from the Crystallography Open Database"}, "ground_state": {"method": "r²SCAN+rVV10", "program": "dft", "energy_above_hull_meV_per_atom": 220, "band_gap_eV": 3.58, "magnetic_order": "none"}, "notes_on_the_results": {"notes": ["With 2% less and more volume (steps of 0.02 in ln V), and the shape and atoms relaxed, the pressure changes by +0.32 and −0.29 GPa, which is a bulk modulus of 15.4 GPa. Each 1% of volume changes a by 0.09%, b by 0.51% and c by 0.19%, and the angles too.", "The r²SCAN+rVV10 gap changes by −25 meV when squeezed and by +14 meV when stretched. Those make no single slope, as the bottom of the conduction bands moves to another k-point when stretched. The squeezed side alone gives a dE/d ln V of 1.24 eV and the stretched side 0.68, and neither counts as a result.", "The least direct gap changes by −25 meV when squeezed and by +21 meV when stretched, so its dE/d ln V is 1.14 eV and its dE/dP is −74.0 meV per GPa."]}, "run_times": {"this_property": ["r²SCAN+rVV10 relaxation in a fixed cell, 9 runs (72 atoms, 60 k-points): from 27 s (3 steps) to 1.9 min (8 steps) on 16 vCPUs, summing to 9.3 min.", "r²SCAN+rVV10 single point with band energies, 3 runs (72 atoms, 18 k-points): from 14 s (bands at 26 k-points) to 46 s (bands at 40 k-points) on 16 vCPUs, summing to 96 s.", "Together these used 2.9 vCPU-hours."]}}